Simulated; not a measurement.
{"formula": "Cs2Se", "space_group": "Pnma", "property": "Bader charges", "method": {"name": "r²SCAN+rVV10, with Bader's analysis of the density", "program": "our DFT code", "known_error": "In our tests on over 100 crystals, our DFT code's and VASP's mean charges of an element differed by 0.01 e in the median, and by about 0.3 e at most, in perchlorates, where our DFT code's match a calculation with all the electrons."}, "notes": ["A Bader charge is not an oxidation state: in a salt it's usually smaller, and in an alloy it also counts how the atoms share the space.", "Our own script averages the atoms' charges, and gives any maximum of the density on a bond between two like atoms of a non-metal or metalloid to those atoms.", "The remaining notes are on the crystal's structure and ground state.", "The gap in r²SCAN+rVV10 is typically 20 to 30% too narrow, by our tests."], "values": {"mean_charges_e": {"Cs": 0.73, "Se": -1.46}, "mean_basin_volumes_Å3": {"Cs": 39.9, "Se": 48.5}}, "structure": {"cell": {"a": 8.61, "b": 5.528, "c": 10.777}, "sites": [["Cs", "4c", 0.0292, 0.25, 0.1806], ["Cs", "4c", 0.1535, 0.25, 0.5729], ["Se", "4c", 0.2411, 0.25, 0.8893]], "relaxed_in": "r²SCAN+rVV10", "starting_structure": "a calculated one from the Materials Project"}, "ground_state": {"method": "r²SCAN+rVV10", "program": "our DFT code", "energy_above_hull_meV_per_atom": 0, "magnetic_order": "none"}, "run_times": {"this_property": ["Our DFT code, r²SCAN+rVV10 single point with Bader charges (12 atoms, 90 k-points): 33 s on 4 vCPUs (AMD EPYC)."]}}